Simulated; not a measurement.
{"formula": "NaSrTiF6", "space_group": "P2_12_12_1", "property": "electric field gradients and quadrupole couplings", "method": {"name": "r²SCAN+U (U = 1.4 eV on Ti)", "program": "dft", "known_error": "In our tests on 74 crystals, none a known magnet or with a U, 83 quadrupole couplings lay typically 10% from the measured ones, but small ones can be far off, and in four salts with nearly degenerate d orbitals Fe's Mössbauer splittings were mostly 1.6 to 3 times too large."}, "notes": ["The gradients are for atoms at rest. Vzz is the tensor's principal value of largest size. A coupling is the size of eQVzz/h, for the isotope's tabulated quadrupole moment Q (Stone, IAEA, INDC(NDS)-0833, 2021). A site's number counts its element's sites in the structure's order.", "The gradients are those of the magnetic state, whose order, uneven filling of the orbitals or slight distortion can give a site a gradient or an asymmetry that the structure's symmetry forbids. Where it makes a site's atoms differ, the largest is given. An NQR line leaves out the hyperfine field of that order, which would split it.", "The remaining notes are on the crystal's structure and ground state.", "In our tests on five chlorides and bromides, the gap in r²SCAN with a U was up to 1.5 eV too narrow. We have tested no fluoride, whose gap may be several eV too narrow.", "r²SCAN+U can choose the wrong magnetic order, or give one to a crystal that really has none.", "A U can give moments to a compound with one d electron that really has none, as it does the metal SrVO₃, and VO₂, whose ions really pair."], "caution": "Some of these results are doubtful; see the notes after them.", "values": {"sites": {"Na": {"Vzz_1e21_V_per_m2": 0.58, "asymmetry": 0.64, "Vzz_axis": "at 87° to its shortest bond (to F)", "isotope": "23Na", "quadrupole_coupling_size_MHz": 1.47, "highest_NQR_line_MHz": 0.781}, "Sr": {"Vzz_1e21_V_per_m2": -1.88, "asymmetry": 0.64, "isotope": "87Sr", "quadrupole_coupling_size_MHz": 13.8, "highest_NQR_line_MHz": 2.23}, "Ti": {"Vzz_1e21_V_per_m2": 6.79, "asymmetry": 0.26, "isotope": "49Ti", "quadrupole_coupling_size_MHz": 40.5, "highest_NQR_line_MHz": 8.62}, "F1": {"Vzz_1e21_V_per_m2": 3.3, "asymmetry": 0.22}, "F2": {"Vzz_1e21_V_per_m2": 4.3, "asymmetry": 0.26}, "F3": {"Vzz_1e21_V_per_m2": 3.82, "asymmetry": 0.72}, "F4": {"Vzz_1e21_V_per_m2": 4.71, "asymmetry": 0.47}, "F5": {"Vzz_1e21_V_per_m2": 3.02, "asymmetry": 0.09}, "F6": {"Vzz_1e21_V_per_m2": -4.22, "asymmetry": 0.93}}}, "structure": {"cell": {"a": 5.454, "b": 9.525, "c": 10.226}, "sites": [["Na", "4a", 0.0498, 0.1494, 0.0825], ["Sr", "4a", 0.008, 0.6898, 0.8251], ["Ti", "4a", 0.0333, 0.4948, 0.1278], ["F", "4a", 0.1456, 0.9991, 0.5347], ["F", "4a", 0.1682, 0.8281, 0.3231], ["F", "4a", 0.2029, 0.647, 0.5914], ["F", "4a", 0.221, 0.1179, 0.2912], ["F", "4a", 0.2032, 0.5089, 0.2943], ["F", "4a", 0.2132, 0.6627, 0.0509]], "relaxed_in": "r²SCAN+U (U = 1.4 eV on Ti)", "starting_structure": "a calculated one from the Materials Project"}, "ground_state": {"method": "r²SCAN+U", "program": "dft", "energy_above_hull_meV_per_atom": 14, "magnetic_order": "ferromagnetic", "kind_of_order_is_decided_in_this_method": false}, "notes_on_the_results": {"notes": ["Where the asymmetry is near 1, Vzz's sign and axis say little.", "The remaining notes are on the crystal's structure and ground state.", "The magnetic order is undecided, since the lowest states are too close to rank with confidence.", "The electrons with a U may settle in several states, and this is the lowest that a search found in this cell."]}, "run_times": {"this_property": ["r²SCAN+U single point with electric field gradients (36 atoms, 72 k-points, spin-polarised): 1.9 min on 16 vCPUs (Intel Xeon)."]}}